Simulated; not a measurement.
{"formula": "Rb4HgBr6", "space_group": "R-3c", "property": "relaxed structure and formation energy", "method": {"name": "r²SCAN+rVV10", "program": "dft"}, "notes": ["A learned potential took the relaxation's first steps, and DFT finished it. No distortion of lower symmetry was looked for, except any that an order of spins or orbitals brings, so the crystal may be unstable against one.", "The values with spin–orbit coupling rest on a further run, with no atom moved. All the others leave it out.", "The hull is built from a list of measured and predicted phases of these elements, in the same method. Most of those were relaxed by a learned potential and then loosely by DFT, which in a few left the potential's cell as it was.", "A label such as Rb1 counts that element's sites, in the structure's order.", "The formation energy is relative to bcc Rb, solid Hg and solid Br₂.", "Our list of phases has no other structure of this formula, so none was compared.", "The gap of a halide in r²SCAN+rVV10 is typically 25 to 35% too narrow, by our tests."], "values": {"formation_energy_eV_per_atom": -1.617, "energy_above_hull_meV_per_atom": 0, "cohesive_energy_eV_per_atom": 2.79, "band_gap_eV": 2.53, "gap_is_direct": false, "least_direct_gap_eV": 2.69, "density_g_per_cm3": 4.33, "volume_Å3_per_atom": 35.59, "magnetic_order": "none", "formation_energy_with_spin_orbit_eV_per_atom": -1.612, "band_gap_with_spin_orbit_eV": 2.49, "least_direct_gap_with_spin_orbit_eV": 2.62, "dimensions_of_bonding": 3, "is_polar": false, "nearest_neighbours_Å": {"Hg–Br": 2.85, "Rb–Br": 3.35}, "neighbours": {"Rb1": "6 Br at 3.35 Å [distorted RbBr₆ trigonal prism]", "Rb2": "8 Br at 3.45 to 3.59 Å", "Hg": "6 Br at 2.85 Å [HgBr₆ octahedron]", "Br": "1 Hg at 2.85 Å and 5 Rb at 3.35 to 3.59 Å"}, "lowest_mixture_of_other_formulas": [{"formula": "RbBr", "space_group": "Pm-3m", "share_of_atoms": 0.545, "formation_energy_eV_per_atom": -1.985, "structure_is_from": "the Materials Project"}, {"formula": "RbHgBr3", "space_group": "Pnma", "share_of_atoms": 0.455, "formation_energy_eV_per_atom": -1.157, "structure_is_by_analogy": true}], "energy_above_that_mixture_meV_per_atom": -8}, "structure": {"cell": {"a": 12.947, "c": 16.183}, "sites": [["Rb", "6a", 0, 0, 0.25], ["Rb", "18e", 0.3808, 0, 0.25], ["Hg", "6b", 0, 0, 0], ["Br", "36f", 0.0325, 0.1939, 0.3984]], "relaxed_in": "r²SCAN+rVV10", "before_relaxation": {"source": "a guess, made by putting other elements into another crystal's structure, and relaxing or resizing it with learned potentials", "space_group": "R-3c", "cell": {"a": 13.144, "c": 16.318}, "sites": [["Rb", "6a", 0, 0, 0.25], ["Rb", "18e", 0.3823, 0, 0.25], ["Hg", "6b", 0, 0, 0], ["Br", "36f", 0.033, 0.1925, 0.3986]]}}, "notes_on_the_results": {"notes": ["The RbBr in the mixture lies 3 meV per atom below its usual form, which is in space group Fm-3m (COD 9009737).", "The relaxed crystal is itself among the listed phases, one built by analogy with a form of Rb₄CdBr₆.", "No moments survive from a start with parallel spins.", "The band gap is indirect, from the zone-boundary point k = (0, 0.5, 1) to Γ. The least direct gap lies at Γ. Here k is in the reciprocal axes of the conventional cell."], "on_the_method": {"known_error": "On compounds with a large volume per atom in our tests, it missed measured formation enthalpies by 0.06 eV per atom and volumes by 1.7% on average. Its competing phases and elements may have used any of our builds. Put on one zero, their energies agreed within 0.13 meV per atom in nine of ten, but about one magnetic run in fifty ended in another state."}}, "run_times": {"relaxation_and_ground_state": ["The learned potential PET-MAD, first guess at the structure, which DFT may not use (22 atoms): 9 s on 4 vCPUs (AMD EPYC).", "r²SCAN+rVV10 single point (22 atoms, 3×3×3 k-mesh, spin-polarised): 9 s on 16 vCPUs (Intel Xeon).", "r²SCAN+rVV10 single point (22 atoms, 3×3×3 k-mesh): 17 s on 4 vCPUs (Intel Xeon).", "r²SCAN+rVV10 relaxation, 2 runs (22 atoms): 8 s (3×3×3 k-mesh, 5 steps) and 18 s (54 k-points, 2 steps) on 16 vCPUs (Intel Xeon).", "r²SCAN+rVV10 single point with band energies, 2 runs (22 atoms, 3×3×3 k-mesh): 7 s (bands at 8 k-points) and 10 s (bands at 25 k-points) on 16 vCPUs (Intel Xeon).", "r²SCAN+rVV10+SOC single point with band energies (22 atoms, 3×3×3 k-mesh, bands at 10 k-points): 18 s on 16 vCPUs (Intel Xeon).", "Together these used 20 vCPU-minutes."]}}